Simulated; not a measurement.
{"formula": "Zr3GeC", "space_group": "Cmcm", "property": "orbital make-up of the electronic states", "method": {"name": "r²SCAN, with Löwdin's projections of the states", "program": "our DFT code", "known_error": "In our tests on 61 crystals, our DFT code and VASP agreed within 0.05 eV on a centre and 1 point on a share nine times in ten, but another choice of orbitals often changes a share by 10 to 60% of itself, and typically moves a centre by 0.1 eV, or by 0.3 for an early metal's d and 0.7 for a metal's p."}, "notes": ["Our DFT code projects the states on free atoms' orbitals, made orthogonal by Löwdin's method, and our own script averages over energy, so counts and shares are approximate.", "A shell's centre is the mean energy of the middle 80% of its filled states, over all its element's atoms, and its marks are the means around their 10% and 90% points. Its count includes its share of the bonds, so a formally empty shell has one too.", "Energies are from the Fermi level, and states are counted down to −17 eV. A shell may have gaps between its marks, so its centre is a mean and needn't be a level. Weight in a distant band can pull a mark far out, and the centre too.", "Densities of states are of both spins, and are converged to about 5%, except beside narrow peaks and in dips. Those at the Fermi level are averaged over about 0.1 eV, so beside a steep edge they take in its tail.", "The rest of the states lies in shells that aren't named, such as most elements' outer s, or in no orbital, as between the atoms. Most metals' empty p shells aren't projected on, so their neighbours' counts and shares take in part of that weight."], "values": {"filled_shells": {"Zr 4d": {"electrons_per_atom": 3.0, "centre_eV": -2.05, "lower_mark_eV": null, "upper_mark_eV": -0.4}, "Ge 4s": {"electrons_per_atom": 1.4, "centre_eV": -8.75, "lower_mark_eV": -9.2, "upper_mark_eV": -6.6}, "Ge 4p": {"electrons_per_atom": 3.1, "centre_eV": -2.58, "lower_mark_eV": -4.3, "upper_mark_eV": -1.1}, "C 2p": {"electrons_per_atom": 3.3, "centre_eV": -3.01, "lower_mark_eV": -4.3, "upper_mark_eV": -1.9}}, "states_at_the_fermi_level_per_eV_per_atom": 0.49, "mean_states_per_eV_per_atom_in_ranges_from_the_fermi_level": {"−1.5 to 0 eV": 0.62, "−0.3 to 0 eV": 0.57, "0 to 0.3 eV": 0.5, "0 to 1.5 eV": 0.43}, "shares_at_the_fermi_level_percent": {"Zr 4d": 83, "Ge 4p": 7, "C 2p": 3, "the rest": 6}, "states_at_the_fermi_level_per_eV_per_atom_of_its_element": {"Zr 4d": 0.68, "Ge 4s": 0.011, "Ge 4p": 0.18, "C 2p": 0.083}}, "structure": {"cell": {"a": 3.513, "b": 11.264, "c": 8.856}, "sites": [["Zr", "4c", 0, 0.0567, 0.25], ["Zr", "8f", 0, 0.3702, 0.0506], ["Ge", "4c", 0, 0.7491, 0.25], ["C", "4a", 0, 0, 0]], "relaxed_in": "r²SCAN", "starting_structure": "a calculated one, made by putting other elements into a structure from the Materials Project or the Crystallography Open Database and relaxing it with the learned potential PET-OMat"}, "ground_state": {"method": "r²SCAN", "program": "our DFT code", "energy_above_hull_meV_per_atom": 0, "magnetic_order": "none"}, "notes_on_the_results": {"notes": ["Part of Zr 4d lies far down, among the s bands, which pull its lower mark down to −6.3 eV, so that isn't given as a value.", "Within 1.5 eV of the Fermi level the density of states, per eV and atom and averaged over about 0.1 eV, is highest (0.90) at −0.90 eV. It stays above half of that from −1.18 to +0.38 eV. Within 1.5 eV of the Fermi level it is lowest (0.26) at +0.70 eV."]}, "run_times": {"this_property": ["Our DFT code, r²SCAN single point with density of states (10 atoms, 484 k-points, 3,200-point k-mesh for the density of states): 40 s on 16 vCPUs (AMD EPYC)."]}}